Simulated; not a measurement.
{"material": "amorphous Hf₈₇Al₈Si₅ oxide", "family": "amorphous high-κ oxides", "design": {"base": "Hf", "second": "Si", "second_percent": 5, "third": "Al", "third_percent": 8, "fourth": null, "fourth_percent": 0, "nitrogen": 0}, "nominal_atomic_percent": {"Al": 2.7, "Hf": 29.39, "O": 66.22, "Si": 1.69}, "method": "One cell of this glass, which learned potentials quenched from the melt and DFT then relaxed. One cell's values scatter about the glass's. Springs kept the hot anions from pairing. So fast a quench leaves more disorder than a real glass has, and the composition may really crystallise or unmix. VASP then calculated the cells in r²SCAN+rVV10 at one k-point, without spin. A cell counts as relaxed if no force is over 0.15 eV/Å. A learned potential proposes how the ions follow a strain or a field, and directions in which it slides are pinned. That can leave one cell's modulus a fifth too high. The moduli are Voigt's averages, an upper bound. Neighbours are counted within 1.32 times the cation's usual distance to its three nearest anions, and their means are over the cations. The mean bond length averages each kind of bond's median. The formation energy is from the elements' crystals and molecules, whose runs had their own cutoff and k-meshes, with no correction. The electrons' responses are plain r²SCAN's. The spectrum is of independent electrons on a finer mesh, with the empty bands raised by HSE06's shift. Tauc's line is fitted where α is 30,000 to 200,000 per cm, and no gap is given where it ends well below the cells' lowest transitions. The index is at 633 nm, from ε∞ in a finite field, with that spectrum's dispersion.", "check_against_measurements": {"summary": "Against measurements on dense films and bulk glasses of oxides and oxynitrides, this method's mean error, and its root-mean-square error in a change, were: density 1% low and 5% (45 cases); Young's modulus 18% low and 21% (29 cases); index 1% high and 3% (34 cases); dielectric constant κ 3% low and 37% (76 cases); Tauc gap 13% low and 23% (31 cases, and 1 with no value). Over amorphous materials of all sorts, they were 1% high and 2% for 50 bond lengths, and 1% high and 13% for 53 coordination numbers. No formation energy or thermal conductivity was compared.", "properties": {"density": {"bar": "met", "least_change_taken_as_resolved": "12%"}, "Young's modulus": {"bar": "missed, with an error in a change of 21% (23% among films), against a bar of 11% and 64% for predicting no change", "least_change_taken_as_resolved": "26%"}, "refractive index": {"bar": "missed, with an error in a change of 4.1% among films, against a bar of 3.5% and 19% for predicting no change", "least_change_taken_as_resolved": "7%"}, "dielectric constant κ": {"bar": "missed, with an error in a change of 37% (45% among films), against a bar of 15% and 90% for predicting no change", "least_change_taken_as_resolved": "57%"}, "Tauc gap": {"bar": "missed, with an error in a change of 23%, against a bar of 9% and 39% for predicting no change", "least_change_taken_as_resolved": "26%"}, "mean bond length": {"bar": "missed, with an error in a change of 2.7% among films, against a bar of 2% and 22% for predicting no change", "least_change_taken_as_resolved": "4%"}, "mean coordination number": {"bar": "missed, with an error in a change of 13% (15% among films), against a bar of 10% and 69% for predicting no change", "least_change_taken_as_resolved": "17%"}}}, "atoms_in_the_cell": {"Al": 2, "Hf": 29, "O": 65, "Si": 2}, "density_g_per_cm3": 8.994, "youngs_modulus_gpa": 159.203, "mean_coordination": 6.364, "mean_bond_length_angstrom": 2.083, "formation_energy_ev_per_atom": -3.651, "bulk_modulus_gpa": 144.285, "shear_modulus_gpa": 60.483, "failures": [], "structure_from_the_learned_potential": {"cubic_cell_side_angstrom": 10.556, "positions_angstrom": {"Al": [[7.948, 6.477, 9.575], [1.193, 7.768, 3.227]], "Hf": [[9.565, 9.37, 0.741], [9.546, 8.618, 7.294], [4.019, 6.649, 3.272], [5.534, 6.201, 7.777], [1.094, 1.249, 1.367], [1.998, 6.133, 6.142], [3.791, 9.483, 5.048], [5.765, 9.36, 8.349], [1.262, 1.519, 8.484], [8.625, 6.168, 1.807], [9.816, 3.03, 6.575], [4.507, 1.23, 10.444], [6.271, 3.819, 2.084], [9.754, 5.809, 4.75], [5.282, 4.091, 5.233], [1.508, 4.484, 2.233], [2.481, 8.537, 8.282], [6.684, 0.65, 5.769], [9.489, 3.43, 0.036], [8.534, 0.883, 8.813], [3.089, 4.349, 9.896], [4.097, 1.386, 3.071], [1.916, 2.496, 4.897], [6.27, 3.125, 8.254], [6.974, 7.49, 5.16], [8.94, 2.564, 3.372], [0.215, 5.648, 8.718], [9.279, 9.922, 4.036], [2.997, 8.973, 0.895]], "O": [[7.993, 2.34, 7.25], [9.704, 9.572, 9.148], [9.181, 5.394, 10.357], [6.674, 3.222, 3.913], [1.044, 9.802, 0.812], [0.082, 5.137, 6.582], [4.048, 9.768, 9.82], [7.967, 6.492, 3.633], [1.423, 4.438, 4.361], [7.655, 10.147, 7.494], [2.139, 6.467, 2.467], [0.845, 7.047, 4.779], [2.699, 0.563, 4.546], [8.933, 3.983, 4.92], [9.143, 6.902, 8.401], [0.814, 7.535, 7.624], [4.582, 7.53, 1.325], [5.024, 10.039, 6.622], [10.229, 8.476, 2.705], [10.104, 1.164, 7.535], [6.591, 5.767, 0.956], [4.345, 7.851, 8.116], [3.282, 4.566, 1.261], [1.06, 4.65, 10.504], [4.904, 2.475, 1.571], [4.537, 5.829, 9.773], [5.614, 0.075, 1.293], [2.799, 8.13, 6.143], [2.132, 2.433, 2.692], [2.502, 2.145, 10.06], [10.42, 1.522, 10.186], [6.345, 5.699, 5.884], [7.52, 9.384, 4.945], [5.288, 5.167, 3.205], [10.528, 2.111, 4.798], [10.261, 9.558, 5.685], [8.246, 1.112, 4.575], [5.73, 2.356, 6.352], [7.982, 0.015, 0.075], [10.306, 5.651, 2.691], [10.49, 3.045, 1.818], [8.667, 7.644, 0.445], [5.953, 0.898, 8.949], [2.115, 10.439, 7.999], [6.665, 7.851, 7.182], [5.093, 7.997, 4.325], [3.881, 2.933, 4.382], [2.236, 5.439, 8.178], [4.793, 4.385, 7.329], [7.99, 9.659, 2.29], [1.599, 2.702, 6.89], [3.115, 0.454, 1.462], [6.995, 5.138, 8.679], [7.553, 1.776, 1.979], [4.794, 3.11, 9.643], [7.834, 2.656, 9.792], [8.282, 4.112, 1.859], [8.908, 7.231, 5.847], [2.778, 8.696, 3.151], [2.149, 7.819, 10.116], [10.109, 0.65, 2.556], [6.391, 7.563, 9.724], [3.651, 5.704, 5.116], [10.169, 3.679, 8.575], [5.317, 0.314, 4.222]], "Si": [[5.449, 6.695, 0.231], [7.186, 0.274, 1.503]]}}, "structure_relaxed_by_dft": {"cubic_cell_side_angstrom": 10.531, "positions_angstrom": {"Al": [[7.922, 6.467, 9.566], [1.193, 7.754, 3.232]], "Hf": [[9.552, 9.369, 0.729], [9.516, 8.595, 7.274], [4.009, 6.624, 3.267], [5.521, 6.184, 7.746], [1.108, 1.254, 1.346], [1.995, 6.085, 6.125], [3.786, 9.452, 5.042], [5.748, 9.341, 8.338], [1.242, 1.521, 8.462], [8.628, 6.181, 1.802], [9.785, 3.026, 6.562], [4.473, 1.232, 10.419], [6.268, 3.821, 2.048], [9.737, 5.789, 4.735], [5.284, 4.083, 5.203], [1.504, 4.475, 2.224], [2.471, 8.504, 8.263], [6.669, 0.63, 5.749], [9.455, 3.417, 0.045], [8.503, 0.888, 8.799], [3.079, 4.363, 9.881], [4.104, 1.396, 3.06], [1.909, 2.468, 4.884], [6.238, 3.112, 8.228], [6.959, 7.465, 5.14], [8.913, 2.561, 3.355], [0.201, 5.643, 8.7], [9.264, 9.906, 4.023], [2.991, 8.947, 0.9]], "O": [[7.97, 2.337, 7.244], [9.693, 9.559, 9.129], [9.174, 5.386, 10.331], [6.656, 3.189, 3.87], [1.054, 9.79, 0.801], [0.067, 5.119, 6.576], [4.032, 9.743, 9.802], [7.96, 6.479, 3.623], [1.419, 4.434, 4.376], [7.633, 10.117, 7.483], [2.13, 6.457, 2.465], [0.851, 7.024, 4.772], [2.7, 0.562, 4.524], [8.899, 3.967, 4.91], [9.103, 6.886, 8.376], [0.798, 7.509, 7.61], [4.572, 7.513, 1.33], [5.001, 10.018, 6.615], [10.201, 8.438, 2.686], [10.073, 1.154, 7.506], [6.604, 5.776, 0.936], [4.335, 7.827, 8.12], [3.297, 4.575, 1.278], [1.059, 4.632, 10.499], [4.897, 2.478, 1.543], [4.536, 5.819, 9.753], [5.58, 0.078, 1.304], [2.805, 8.085, 6.143], [2.134, 2.435, 2.687], [2.457, 2.128, 10.074], [10.365, 1.513, 10.161], [6.355, 5.674, 5.871], [7.515, 9.359, 4.941], [5.309, 5.168, 3.191], [10.498, 2.099, 4.771], [10.254, 9.526, 5.664], [8.224, 1.113, 4.562], [5.725, 2.352, 6.321], [7.939, 10.531, 0.063], [10.293, 5.626, 2.686], [10.469, 3.034, 1.819], [8.654, 7.642, 0.427], [5.932, 0.913, 8.927], [2.116, 10.416, 7.994], [6.637, 7.836, 7.152], [5.081, 7.974, 4.323], [3.87, 2.933, 4.373], [2.233, 5.435, 8.166], [4.771, 4.371, 7.295], [7.962, 9.629, 2.292], [1.592, 2.699, 6.872], [3.109, 0.452, 1.476], [6.968, 5.126, 8.674], [7.55, 1.771, 1.947], [4.735, 3.102, 9.596], [7.792, 2.667, 9.772], [8.276, 4.116, 1.853], [8.887, 7.21, 5.835], [2.778, 8.675, 3.158], [2.14, 7.778, 10.104], [10.083, 0.638, 2.528], [6.381, 7.575, 9.703], [3.665, 5.688, 5.103], [10.147, 3.657, 8.563], [5.305, 0.3, 4.211]], "Si": [[5.443, 6.698, 0.229], [7.157, 0.263, 1.498]]}}, "run_times": ["melt and quench on the learned potential PET-MAD-S 1.6 (with VASP's single points, to correct its pressure), 6 runs (98 to 101 atoms): 6,423 to 7,431 s each on 4 vCPUs (AMD EPYC).", "r²SCAN+rVV10 relaxation in VASP, 6 runs (98 to 101 atoms): 412 to 856 s each on 16 vCPUs (AMD EPYC).", "r²SCAN response to a field in VASP, 4 runs (98 to 101 atoms): 1,271 to 1,674 s each on 16 vCPUs (AMD EPYC).", "r²SCAN+rVV10 force constants in VASP, 4 runs (98 to 101 atoms): 509 to 1,055 s each on 16 vCPUs (AMD EPYC).", "r²SCAN+rVV10 elastic constants in VASP, 5 runs (98 to 101 atoms): 770 to 1,410 s each on 16 vCPUs (AMD EPYC, Intel Xeon).", "HSE06 levels in VASP, 4 runs (98 to 101 atoms): 149 to 354 s each on 16 vCPUs (AMD EPYC, Intel Xeon).", "r²SCAN optical spectrum in VASP, 4 runs (98 to 101 atoms): 462 to 948 s each on 16 vCPUs (AMD EPYC).", "r²SCAN+rVV10 elastic constants in VASP, with no result: 1,170 s on 16 vCPUs (AMD EPYC)."]}